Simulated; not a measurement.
{"formula": "Ba2Eu2Cu2Ti2O11", "space_group": "P4/mmm", "property": "a calculation that gave no result", "of": {"calculation": "the vibrations' shifts with pressure"}, "method": {"name": "the vibrations' shifts with pressure, for the crystal as relaxed in r²SCAN", "program": "dft"}, "notes": ["The remaining notes are on the crystal's structure and ground state.", "r²SCAN can make the volume of a compound of divalent Eu 5% too small. It also binds trivalent Eu too weakly, by about 0.6 eV for each Eu atom beyond its usual error, in our test against measurement. r²SCAN binds monovalent Cu in oxides too weakly against divalent Cu and the metal, by about 0.1 eV for each Cu atom in our test against measurement. So it makes Cu₂O unstable against CuO and Cu, though the real one is stable.", "r²SCAN can give a metal moments that are too large, or that the real one lacks, and can choose the wrong order."], "caution": "The crystal's structure or ground state is in some doubt; see the notes after the results.", "structure": {"cell": {"a": 3.893, "c": 15.688}, "sites": [["Ba", "2g", 0, 0, 0.264], ["Eu", "1a", 0, 0, 0], ["Eu", "1b", 0, 0, 0.5], ["Cu", "2h", 0.5, 0.5, 0.3928], ["Ti", "2h", 0.5, 0.5, 0.1257], ["O", "1c", 0.5, 0.5, 0], ["O", "2h", 0.5, 0.5, 0.245], ["O", "4i", 0, 0.5, 0.115], ["O", "4i", 0, 0.5, 0.4058]], "relaxed_in": "r²SCAN", "starting_structure": "a calculated one from the Materials Project"}, "ground_state": {"method": "r²SCAN", "program": "dft", "energy_above_hull_meV_per_atom": 10, "magnetic_order": "antiferromagnetic"}, "notes_on_the_results": {"notes": ["It was stopped before it finished.", "The remaining notes are on the crystal's structure and ground state.", "Its Eu has a moment of about 6 μB, which marks it as trivalent, or nearly so. The real trivalent ion has no moment in its ground state, since its orbital moment, which is left out here, cancels its spin. r²SCAN also puts its one empty majority-spin 4f level at or just above the Fermi level, which closes any real gap or makes it far too narrow.", "r²SCAN puts europium's filled 4f states too high, which often closes a gap. In that functional the crystal's electrons nearly fill whole bands, so the real one may well be a semiconductor."]}, "run_times": {"this_calculation": ["r²SCAN relaxation in a fixed cell, 5 runs (38 atoms, 196 k-points, spin-polarised): from 1.8 min (4 steps) to 3.3 min (7 steps) on 16 vCPUs (AMD EPYC), summing to 13 min.", "r²SCAN finite-difference Γ-point phonons with their ground state, unfinished (38 atoms, 196 k-points, spin-polarised): 6.7 h on 16 vCPUs (Intel Xeon).", "Together these used 110 vCPU-hours."]}}